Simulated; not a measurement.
{"formula": "CuAlGeTe4", "space_group": "I-4", "property": "Seebeck coefficient against doping and temperature", "of": {"carriers": "holes"}, "method": {"name": "Boltzmann equation at a constant relaxation time, on HSE06's bands with spin–orbit coupling, as our own script fitted them to its levels and r²SCAN's", "program": "The DFT code and BoltzTraP2 26.3.1", "known_error": "In our tests on 16 doped crystals with gaps under 1 eV in r²SCAN, it missed 66 measured coefficients by 20 μV/K in the median, and nine in ten by under 70."}, "notes": ["BoltzTraP2 interpolated the bands from 170 k-points that symmetry leaves distinct, and misses further points near the edges by about 1 meV.", "Each mass is that of one parabolic band with as many holes and the same conductivity or Seebeck coefficient. Those are of the holes alone, and count the undoped crystal's own among them.", "The values without an axis are for grains of all orientations side by side.", "While one sign of carrier conducts, the coefficient depends on how the relaxation time changes with energy, and not on its length. The second set of values has scattering in proportion to the density of states, which in doped crystals missed measurements by more, nearly always falling short, and sometimes had the wrong sign.", "Doping only moves the Fermi level in the static crystal's bands, which is crude at 10²¹ per cm³. Phonon drag and polarons are left out, and whether the crystal can be so doped or so heated isn't calculated.", "The remaining notes are on the crystal's structure and ground state.", "r²SCAN+rVV10 puts Cu's and Ag's filled d levels too high, so such a compound's gap is typically 0.6 to 1.1 eV too narrow, and can close.", "With spin–orbit coupling a gap in r²SCAN+rVV10 is usually too narrow, so it needn't be nearer the real one than the gap without."], "caution": "Some of these results are doubtful; see the notes after them.", "values": {"net_doping_per_cm3": [1e+18, 1e+19, 1e+20, 1e+21], "seebeck_coefficient_microvolt_per_K": {"300 K": [359, 193, 99, 39], "600 K": [509, 332, 178, 74], "900 K": [177, 397, 239, 103]}, "seebeck_coefficient_with_scattering_by_density_of_states_microvolt_per_K": {"300 K": [255, 87, 34, 15], "600 K": [375, 200, 76, 28], "900 K": [26, 256, 124, 40]}, "seebeck_coefficient_by_axis_microvolt_per_K": {"a": {"300 K": [351, 186, 96, 39], "600 K": [504, 325, 175, 74], "900 K": [215, 396, 237, 103]}, "c": {"300 K": [388, 217, 106, 38], "600 K": [522, 350, 185, 73], "900 K": [101, 400, 245, 104]}}, "conductivity_over_relaxation_time_1e18_per_ohm_m_s": {"300 K": [0.075, 0.65, 5.0, 41], "600 K": [0.056, 0.54, 4.8, 40], "900 K": [0.14, 0.49, 4.5, 39]}, "conductivity_over_relaxation_time_by_axis_1e18_per_ohm_m_s": {"a": {"300 K": [0.088, 0.74, 5.3, 43], "600 K": [0.061, 0.58, 5.0, 42], "900 K": [0.14, 0.52, 4.7, 40]}, "c": {"300 K": [0.05, 0.48, 4.4, 38], "600 K": [0.046, 0.44, 4.3, 37], "900 K": [0.14, 0.44, 4.1, 36]}}, "undoped_seebeck_coefficient_microvolt_per_K": {"300 K": 67, "600 K": -3, "900 K": 7}, "undoped_seebeck_coefficient_with_scattering_by_density_of_states_microvolt_per_K": {"300 K": 263, "600 K": -60, "900 K": -106}, "undoped_seebeck_coefficient_by_axis_microvolt_per_K": {"a": {"300 K": 226, "600 K": 67, "900 K": 51}, "c": {"300 K": -288, "600 K": -138, "900 K": -74}}, "undoped_conductivity_over_relaxation_time_1e18_per_ohm_m_s": {"300 K": 1.5e-05, "600 K": 0.011, "900 K": 0.13}, "undoped_conductivity_over_relaxation_time_by_axis_1e18_per_ohm_m_s": {"a": {"300 K": 1.6e-05, "600 K": 0.01, "900 K": 0.13}, "c": {"300 K": 1.4e-05, "600 K": 0.011, "900 K": 0.14}}, "undoped_carriers_of_each_sign_per_cm3": {"300 K": 100000000000000.0, "600 K": 9.2e+16, "900 K": 1.3e+18}, "fermi_level_below_the_valence_band_top_eV": {"300 K": [-0.04, 0.03, 0.15, 0.4], "600 K": [-0.16, -0.04, 0.12, 0.39], "900 K": [-0.26, -0.13, 0.07, 0.37]}, "conductivity_mass_in_electron_masses": {"300 K": [0.38, 0.43, 0.57, 0.69], "600 K": [0.51, 0.53, 0.59, 0.7], "900 K": [0.59, 0.59, 0.62, 0.73]}, "seebeck_mass_in_electron_masses": {"300 K": [0.35, 0.42, 0.76, 1.3], "600 K": [0.62, 0.66, 0.85, 1.3], "900 K": [0.84, 0.86, 0.96, 1.2]}, "highest_power_factor_over_relaxation_time_1e10_W_per_m_K2_s": {"300 K": 6.2, "600 K": 22, "900 K": 41}, "doping_at_that_power_factor_per_cm3": {"300 K": 9e+20, "600 K": 8e+20, "900 K": 8e+20}, "seebeck_coefficient_at_that_power_factor_microvolt_per_K": {"300 K": 41, "600 K": 81, "900 K": 115}, "with_a_coefficient_of_at_least_100_microvolt_per_K": {"highest_power_factor_over_relaxation_time_1e10_W_per_m_K2_s": {"300 K": 4.8, "600 K": 21}, "doping_at_that_power_factor_per_cm3": {"300 K": 9e+19, "600 K": 5e+20}, "seebeck_coefficient_at_that_power_factor_microvolt_per_K": {"300 K": 101, "600 K": 101}}, "gap_of_these_bands_eV": 0.56}, "structure": {"cell": {"a": 5.917, "c": 11.634}, "sites": [["Cu", "2a", 0, 0, 0], ["Al", "2c", 0, 0.5, 0.25], ["Ge", "2b", 0, 0, 0.5], ["Te", "8g", 0.2287, 0.2659, 0.8679]], "relaxed_in": "r²SCAN+rVV10", "starting_structure": "a calculated one, made by putting other elements into a structure from the Materials Project or the Crystallography Open Database and relaxing it with the learned potential PET-OMat"}, "ground_state": {"method": "r²SCAN+rVV10", "program": "dft", "energy_above_hull_meV_per_atom": 0, "magnetic_order": "none"}, "notes_on_the_results": {"notes": ["The bands are r²SCAN's, corrected by a fit to HSE06's own levels at 50 k-points. Near the edges the fit misses a point that is left out of it by about 3 meV, on average.", "The bands have a gap of 0.56 eV, against a gap of 0.16 eV in r²SCAN with spin–orbit coupling. HSE06 was made self-consistent on a thin k-mesh, which can widen a narrow gap by about 0.05 eV.", "Within 0.3 eV of their top, the valence bands have maxima at Γ (one valley) and at Γ (one valley, 0.14 eV lower).", "The undoped crystal's own electrons and holes change the coefficient by 10 μV/K or more up to 10¹⁸ per cm³ at 600 K and up to 10¹⁹ at 900 K, and the second set's often at heavier doping and lower temperature too. Those values hang on the gap, and on giving electrons and holes the same relaxation time.", "The undoped values hang on the gap, and the coefficient above all on the assumption that electrons and holes have the same relaxation time. At 900 K the two sets disagree even in its sign, so the bands alone don't settle it. At 300 and 600 K they hold only for a perfect crystal, since a real one's defects can outnumber so few carriers. At 300 K the coefficient can be tens of μV/K off, since the sums count no state over 18 kT from the Fermi level.", "The highest power factor is sought among the dopings of 10¹⁷ to 10²¹ per cm³ that give the coefficient the carriers' own sign, and leave the Fermi level within 0.5 eV of the gap. At 300 and 600 K its coefficient is under 100 μV/K in size, so the carriers' own conduction of heat would leave a poor thermoelectric."]}, "run_times": {"this_property": ["r²SCAN single point, 2 runs (7 atoms): 5 s (4×4×4 k-mesh) and 15 s (200 k-points) on 4 vCPUs.", "r²SCAN single point with band energies, 2 runs (7 atoms, 128 k-points): 8 s (bands at 6 k-points) and 31 s (bands at 97 k-points) on 4 vCPUs (Intel Xeon 6975P-C).", "r²SCAN+SOC single point with band energies, 6 runs (7 atoms, 5×5×5 k-mesh): from 11 s (bands at 3 k-points) to 36 s (bands at 110 k-points) on 16 vCPUs (AMD EPYC), summing to 1.9 min.", "Gaussian-process model of a hybrid's correction to the bands, 3 runs: 1 to 2 s each on 4 vCPUs (AMD EPYC), summing to 4 s.", "HSE06+SOC single point with band energies, 2 runs (7 atoms, 16 k-points, light settings): 1.7 min (bands at 25 k-points) and 1.8 min (bands at 20 k-points) on 16 vCPUs (AMD EPYC).", "BoltzTraP2, band interpolation and Boltzmann transport (7 atoms, 8 bands, 170 irreducible k-points): 7 s on 4 vCPUs (AMD EPYC).", "BoltzTraP2, band interpolation and search for valleys (7 atoms, 8 bands, 170 irreducible k-points): 6 s on 4 vCPUs (AMD EPYC).", "Together these used 92 vCPU-minutes."]}}